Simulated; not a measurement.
{"formula": "Ag4ScF7", "space_group": "C2/m", "property": "electric field gradients and quadrupole couplings", "method": {"name": "r²SCAN", "program": "dft", "known_error": "In our tests on 74 crystals, 83 quadrupole couplings of various elements lay typically 10% from the measured ones, and within 25% four times in five, though small ones can be far off."}, "notes": ["The gradients are for atoms at rest. Vzz is the tensor's principal value of largest size. A coupling is the size of eQVzz/h, for the isotope's tabulated quadrupole moment Q (Stone, IAEA, INDC(NDS)-0833, 2021). A site's number counts its element's sites in the structure's order.", "The remaining notes are on the crystal's structure and ground state.", "r²SCAN puts Cu's and Ag's filled d levels too high, so such a compound's gap is typically 1 to 2 eV too narrow, and can close."], "caution": "Some of these results are doubtful; see the notes after them.", "values": {"sites": {"Ag1": {"Vzz_1e21_V_per_m2": -9.44, "asymmetry": 0.43}, "Ag2": {"Vzz_1e21_V_per_m2": -4.99, "asymmetry": 0.91}, "Sc": {"Vzz_1e21_V_per_m2": 2.27, "asymmetry": 0.45, "Vzz_axis": "along b (towards a neighbouring F)", "isotope": "45Sc", "quadrupole_coupling_size_MHz": 12.1, "highest_NQR_line_MHz": 2.54}, "F1": {"Vzz_1e21_V_per_m2": 4.0, "asymmetry": 0.39}, "F2": {"Vzz_1e21_V_per_m2": -4.29, "asymmetry": 0.55}, "F3": {"Vzz_1e21_V_per_m2": 3.13, "asymmetry": 0.91}, "F4": {"Vzz_1e21_V_per_m2": 2.58, "asymmetry": 0.9}}}, "structure": {"cell": {"a": 16.534, "b": 4.028, "c": 5.506, "beta": 103.06}, "sites": [["Ag", "4i", 0.2891, 0, 0.7801], ["Ag", "4i", 0.4099, 0, 0.4625], ["Sc", "2a", 0, 0, 0], ["F", "2b", 0, 0.5, 0], ["F", "4i", 0.0672, 0, 0.7418], ["F", "4i", 0.1047, 0, 0.2695], ["F", "4i", 0.2742, 0, 0.2295]], "relaxed_in": "r²SCAN", "starting_structure": "a calculated one from the Alexandria database"}, "ground_state": {"method": "r²SCAN", "program": "dft", "energy_above_hull_meV_per_atom": 60, "magnetic_order": "none"}, "notes_on_the_results": {"notes": ["Where the asymmetry is near 1, Vzz's sign and axis say little.", "The remaining notes are on the crystal's structure and ground state.", "The crystal's relaxation moved far from the starting structure."]}, "run_times": {"this_property": ["r²SCAN single point with electric field gradients (12 atoms, 240 k-points): 14 s on 4 vCPUs (AMD EPYC)."]}}